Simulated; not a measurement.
{"formula": "CdAl4P4Se", "space_group": "R3m", "property": "lattice thermal conductivity", "of": {"temperature_K": 600}, "method": {"name": "the phonons' Boltzmann equation with three-phonon, four-phonon and isotope scattering, and wave-like tunnelling between branches, on forces from r²SCAN", "program": "The DFT code, phono3py 4.13 and FourPhonon 1.3, with our own scripts for the force constants", "known_error": "In our test of r²SCAN near 300 K on 44 crystals that are bonded in three dimensions, it lay typically 13% above single crystals' measured values and 50% above polycrystals', and one in ten was off by a factor of 2."}, "notes": ["The crystal is taken as perfectly ordered, and any mixing of its elements on one kind of site, as in a solid solution, would usually lower the conductivity, and greatly if their masses differ widely.", "The conductivity is a mean over directions, for the perfect lattice as it is at 0 K, whether or not that survives to this temperature.", "The force constants were fitted to the forces in 142 randomly displaced supercells, with Born charges found by perturbation theory with r²SCAN.", "The strongest bonds set the cubic forces' share, which says little of a loosely held atom.", "The carriers' medians are weighted by the heat that each mode carries, and that of the free path needn't be the product of the other two. These medians follow whichever modes still carry the heat, so more scattering can raise them.", "The carriers' speed along a direction is only its part that way, and the figures that name no direction are of the mean.", "Branches are counted from the lowest at each wavevector.", "The phonons' mesh has 867 wavevectors, and a listed mode's share of the heat is that of all its equivalent wavevectors together. The modes nearest Γ also stand for the longer waves that the mesh misses, so their shares, and those of the lowest frequencies, depend on the mesh. The four-phonon rates are sampled at random, so the lifetime and share of a mode that is scattered mostly that way can be far off.", "Tunnelling between branches is in the conductivity, and is left out of the shares of the heat and of the medians.", "The grains' walls are taken to scatter every phonon. The values by axis within one grain have the bulk crystal's tunnelling.", "Wavevectors q are in the reciprocal axes of the conventional cell.", "The remaining notes are on the crystal's structure and ground state.", "The gap in r²SCAN is typically 20 to 30% too narrow, by our tests."], "values": {"conductivity_W_per_m_K": 7.4, "conductivity_by_axis_W_per_m_K": {"a": 9.9, "b": 9.9, "c": 2.4}, "isotopically_pure_conductivity_W_per_m_K": 7.5, "conductivity_in_100_nm_grains_W_per_m_K": 5.6, "conductivity_by_axis_within_one_100_nm_grain_W_per_m_K": {"a": 7.7, "b": 7.7, "c": 1.3}, "frequency_below_which_heat_is_carried_in_100_nm_grains_cm-1": {"50%": 130, "90%": 277}, "percent_of_heat_by_the_lowest_three_branches_in_100_nm_grains": 14, "lattice_thermal_diffusivity_mm2_per_s": 4.1, "isochoric_heat_capacity_MJ_per_m3_K": 1.82, "heat_carriers": {"median_free_path_nm": 19, "median_speed_km_per_s": 3.1, "median_lifetime_ps": 6.0, "percent_of_heat_capacity_that_carries_half_the_heat": 3.7}, "heat_carriers_along_the_best_direction": {"median_speed_km_per_s": 2.5, "median_lifetime_ps": 5.5, "percent_of_heat_capacity_that_carries_half_the_heat": 2.8}, "heat_carriers_along_the_worst_direction": {"median_speed_km_per_s": 2.4, "median_lifetime_ps": 25, "percent_of_heat_capacity_that_carries_half_the_heat": 0.12}, "frequency_below_which_heat_is_carried_cm-1": {"50%": 116, "90%": 251}, "percent_of_heat_by_frequency_cm-1": {"0 to 50": 19, "50 to 100": 26, "100 to 150": 25, "150 to 200": 15, "200 to 250": 5, "250 to 300": 4, "300 to 350": 1, "350 to 400": 2, "over 400": 3}, "percent_of_heat_by_branch": {"1": 6, "2": 9, "3": 6, "4": 14, "5": 13, "6": 6, "7 to 30": 45}, "modes_that_carry_the_most_heat": [{"branch": 1, "at": "q = (1/17, 0, 0)", "equivalent_wavevectors": 6, "frequency_cm-1": 19, "speed_km_per_s": 3.4, "lifetime_ps": 94, "percent_of_heat": 3.3}, {"branch": 2, "at": "q = (1/17, 0, 0)", "equivalent_wavevectors": 6, "frequency_cm-1": 20, "speed_km_per_s": 2.8, "lifetime_ps": 87, "percent_of_heat": 2.0}, {"branch": 5, "at": "q = (0, 1/17, 1)", "equivalent_wavevectors": 6, "frequency_cm-1": 62, "speed_km_per_s": 6.0, "lifetime_ps": 23, "percent_of_heat": 1.7}, {"branch": 5, "at": "q = (0, 0, 1)", "equivalent_wavevectors": 2, "frequency_cm-1": 48, "speed_km_per_s": 6.5, "lifetime_ps": 27, "percent_of_heat": 1.6}, {"branch": 4, "at": "q = (1/17, 1/17, 1)", "equivalent_wavevectors": 12, "frequency_cm-1": 60, "speed_km_per_s": 3.7, "lifetime_ps": 25, "percent_of_heat": 1.4}, {"branch": 5, "at": "q = (1/17, 0, 1)", "equivalent_wavevectors": 6, "frequency_cm-1": 61, "speed_km_per_s": 6.0, "lifetime_ps": 20, "percent_of_heat": 1.4}, {"branch": 2, "at": "q = (2/17, 0, 0)", "equivalent_wavevectors": 6, "frequency_cm-1": 37, "speed_km_per_s": 3.2, "lifetime_ps": 55, "percent_of_heat": 1.4}, {"branch": 5, "at": "q = (1/17, 0, 0)", "equivalent_wavevectors": 6, "frequency_cm-1": 58, "speed_km_per_s": 5.8, "lifetime_ps": 18, "percent_of_heat": 1.2}], "heat_capacity_weighted_anharmonic_linewidth_percent_of_frequency": 1.4, "cubic_forces_at_classical_thermal_displacements_percent_of_harmonic": 23, "four_phonon_percent_of_heat_carrying_phonons_scattering": 24, "tunnelling_percent_of_conductivity": 3}, "structure": {"cell": {"a": 3.923, "c": 49.153}, "sites": [["Cd", "3a", 0, 0, 0], ["Al", "3a", 0, 0, 0.1938], ["Al", "3a", 0, 0, 0.3992], ["Al", "3a", 0, 0, 0.5909], ["Al", "3a", 0, 0, 0.7965], ["P", "3a", 0, 0, 0.0507], ["P", "3a", 0, 0, 0.2423], ["P", "3a", 0, 0, 0.4477], ["P", "3a", 0, 0, 0.845], ["Se", "3a", 0, 0, 0.6396]], "relaxed_in": "r²SCAN", "starting_structure": "a calculated one, made by putting other elements into a structure from the Materials Project or the Crystallography Open Database and relaxing it with the learned potential PET-OMat"}, "ground_state": {"method": "r²SCAN", "program": "dft", "energy_above_hull_meV_per_atom": 32, "magnetic_order": "none"}, "notes_on_the_results": {"notes": ["The conductivity would be 38% higher without four-phonon scattering, and 3% lower in the relaxation-time approximation.", "Our own correction for the longest sound waves, which phono3py's mesh samples poorly, gives 5% of the conductivity.", "Tunnelling isn't calculated again for the mean values without four-phonon scattering, with one isotope of each element and in grains, but is held at 0.22 W/(m K).", "By the fitted force constants, the lowest optical mode at Γ is 42 cm⁻¹, moving the atoms mostly perpendicular to c, with 38% of its kinetic energy on Cd, 24% on P, 21% on Al and 16% on Se; and the lowest mode of the waves that double the cell, at q = (0, 0, 3/2), is 26 cm⁻¹, moving the atoms mostly perpendicular to c, with 55% of its kinetic energy on Cd and 34% on Se. Under 40 cm⁻¹ the fit can be off by tens of cm⁻¹, and can hide a weak instability.", "A separate calculation of its harmonic spectrum, by frozen waves, found no imaginary mode at its own wavevectors."]}, "run_times": {"this_property": ["Drawing of randomly displaced supercells: 1 s on 4 vCPUs (Intel Xeon).", "r²SCAN single point, 110 runs: from 7 s (50 atoms, 5 k-points) to 23 s (50 atoms, 6 k-points) on 16 vCPUs, summing to 19 min.", "r²SCAN single point, 36 runs (30 atoms): from 14 s (10 k-points) to 19 s (9 k-points) on 4 vCPUs (AMD EPYC), summing to 9.8 min.", "r²SCAN DFPT permittivity and Born charges with their ground state (10 atoms, 100 k-points, further k-points of its own for the field's response): 23 s on 16 vCPUs (AMD EPYC).", "phono3py and FourPhonon, phonon Boltzmann transport with three-phonon scattering and randomly sampled four-phonon processes, after a fit of force constants to given forces (10 atoms, 867 three-phonon q-points): 3.7 min on 16 vCPUs (Intel Xeon).", "Together these used 6.8 vCPU-hours."]}}